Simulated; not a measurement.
{"formula": "NaAgZr2F11", "space_group": "P-1", "property": "infrared spectrum", "method": {"name": "r²SCAN, from the harmonic vibrations at Γ and the Born charges, with those charges from Berry phases, and with the electronic permittivity in HSE06", "program": "dft", "known_error": "In our tests of r²SCAN on 200 measured infrared and Raman lines of 41 crystals, half of the frequencies were within 1.6% and nine in ten within 7%, soft ones worst, but no intensity was compared with a measurement; none of those tests was on a magnet."}, "notes": ["In our tests HSE06's electronic permittivity was 5% below the measured one in MnO, and 7 to 25% below PBEsol+U's in four oxides.", "By symmetry, the optical modes are 18Ag, seen in Raman spectra alone; and 24Au, seen in infrared spectra alone.", "Only a few kinds of bond are examined in naming a mode's motion, so it may also stretch others.", "The lines are at their harmonic, transverse frequencies. Stability away from Γ wasn't calculated. Intensities are areas, averaged over directions and for a mole of the formula as it's written. A relative one has the largest as 100, and is null where symmetry forbids the line. Only the main shares of the kinetic energy are given.", "The remaining notes are on the crystal's structure and ground state.", "r²SCAN can choose the wrong magnetic order, or give one to a crystal that really has none."], "caution": "The crystal's structure or ground state is in some doubt; see the notes after the results.", "values": {"infrared_active_lines": 24, "strongest_line_cm-1": 472, "its_intensity_km_per_mol": 1193, "total_intensity_km_per_mol": 5402, "highest_polar_longitudinal_frequency_cm-1": 667, "lines": [{"frequency_cm-1": 57, "symmetry": "Ag", "relative_intensity": null, "raman_active": true, "kinetic_energy": "F 91%"}, {"frequency_cm-1": 64, "symmetry": "Au", "relative_intensity": 0, "raman_active": false, "kinetic_energy": "F 90%"}, {"frequency_cm-1": 76, "symmetry": "Au", "relative_intensity": 3, "raman_active": false, "kinetic_energy": "Na 55%, F 33%"}, {"frequency_cm-1": 80, "symmetry": "Ag", "relative_intensity": null, "raman_active": true, "kinetic_energy": "F 90%"}, {"frequency_cm-1": 86, "symmetry": "Au", "relative_intensity": 3, "raman_active": false, "kinetic_energy": "F 90%"}, {"frequency_cm-1": 92, "symmetry": "Ag", "relative_intensity": null, "raman_active": true, "kinetic_energy": "F 97%"}, {"frequency_cm-1": 100, "symmetry": "Au", "relative_intensity": 4, "raman_active": false, "kinetic_energy": "F 71%, Ag 25%"}, {"frequency_cm-1": 116, "symmetry": "Ag", "relative_intensity": null, "raman_active": true, "kinetic_energy": "F 82%, Zr 18%"}, {"frequency_cm-1": 119, "symmetry": "Au", "relative_intensity": 13, "raman_active": false, "kinetic_energy": "F 81%"}, {"frequency_cm-1": 123, "symmetry": "Au", "relative_intensity": 1, "raman_active": false, "kinetic_energy": "F 65%, Na 19%"}, {"frequency_cm-1": 132, "symmetry": "Au", "relative_intensity": 7, "raman_active": false, "kinetic_energy": "F 40%, Ag 39%, Zr 16%"}, {"frequency_cm-1": 136, "symmetry": "Ag", "relative_intensity": null, "raman_active": true, "kinetic_energy": "F 92%"}, {"frequency_cm-1": 146, "symmetry": "Au", "relative_intensity": 13, "raman_active": false, "kinetic_energy": "F 55%, Na 20%, Zr 15%"}, {"frequency_cm-1": 151, "symmetry": "Ag", "relative_intensity": null, "raman_active": true, "kinetic_energy": "F 77%, Zr 23%"}, {"frequency_cm-1": 168, "symmetry": "Au", "relative_intensity": 3, "raman_active": false, "kinetic_energy": "F 47%, Ag 40%"}, {"frequency_cm-1": 177, "symmetry": "Ag", "relative_intensity": null, "raman_active": true, "kinetic_energy": "F 88%"}, {"frequency_cm-1": 191, "symmetry": "Au", "relative_intensity": 10, "raman_active": false, "kinetic_energy": "F 39%, Na 37%"}, {"frequency_cm-1": 193, "symmetry": "Ag", "relative_intensity": null, "raman_active": true, "kinetic_energy": "F 57%, Zr 43%"}, {"frequency_cm-1": 209, "symmetry": "Au", "relative_intensity": 14, "raman_active": false, "kinetic_energy": "F 63%, Na 25%"}, {"frequency_cm-1": 218, "symmetry": "Au", "relative_intensity": 3, "raman_active": false, "kinetic_energy": "F 82%"}, {"frequency_cm-1": 223, "symmetry": "Ag", "relative_intensity": null, "raman_active": true, "kinetic_energy": "F 82%, Zr 18%"}, {"frequency_cm-1": 227, "symmetry": "Au", "relative_intensity": 21, "raman_active": false, "kinetic_energy": "F 60%, Na 22%"}, {"frequency_cm-1": 238, "symmetry": "Ag", "relative_intensity": null, "raman_active": true, "kinetic_energy": "F 89%"}, {"frequency_cm-1": 243, "symmetry": "Au", "relative_intensity": 7, "raman_active": false, "kinetic_energy": "F 51%, Na 43%"}, {"frequency_cm-1": 258, "symmetry": "Au", "relative_intensity": 5, "raman_active": false, "kinetic_energy": "F 54%, Ag 24%"}, {"frequency_cm-1": 261, "symmetry": "Ag", "relative_intensity": null, "raman_active": true, "kinetic_energy": "F 84%, Zr 16%"}, {"frequency_cm-1": 277, "symmetry": "Au", "relative_intensity": 3, "raman_active": false, "kinetic_energy": "F 45%, Zr 27%"}, {"frequency_cm-1": 311, "symmetry": "Ag", "relative_intensity": null, "raman_active": true, "kinetic_energy": "Zr 76%, F 24%"}, {"frequency_cm-1": 322, "symmetry": "Au", "relative_intensity": 4, "raman_active": false, "kinetic_energy": "F 94%"}, {"frequency_cm-1": 367, "symmetry": "Au", "relative_intensity": 31, "raman_active": false, "kinetic_energy": "F 85%", "motion": "stretches Zr–F"}, {"frequency_cm-1": 371, "symmetry": "Ag", "relative_intensity": null, "raman_active": true, "kinetic_energy": "F 90%", "motion": "stretches Zr–F"}, {"frequency_cm-1": 405, "symmetry": "Au", "relative_intensity": 55, "raman_active": false, "kinetic_energy": "F 89%", "motion": "stretches Zr–F"}, {"frequency_cm-1": 409, "symmetry": "Ag", "relative_intensity": null, "raman_active": true, "kinetic_energy": "F 94%", "motion": "stretches Zr–F"}, {"frequency_cm-1": 434, "symmetry": "Au", "relative_intensity": 13, "raman_active": false, "kinetic_energy": "F 95%", "motion": "stretches Zr–F"}, {"frequency_cm-1": 472, "symmetry": "Au", "relative_intensity": 100, "raman_active": false, "kinetic_energy": "F 81%, Zr 15%", "motion": "stretches Zr–F"}, {"frequency_cm-1": 477, "symmetry": "Ag", "relative_intensity": null, "raman_active": true, "kinetic_energy": "F 85%, Zr 15%", "motion": "stretches Zr–F"}, {"frequency_cm-1": 485, "symmetry": "Au", "relative_intensity": 75, "raman_active": false, "kinetic_energy": "F 89%", "motion": "stretches Zr–F and Ag–F"}, {"frequency_cm-1": 497, "symmetry": "Ag", "relative_intensity": null, "raman_active": true, "kinetic_energy": "F 95%", "motion": "stretches Zr–F"}, {"frequency_cm-1": 545, "symmetry": "Au", "relative_intensity": 60, "raman_active": false, "kinetic_energy": "F 84%, Zr 15%", "motion": "stretches Zr–F"}, {"frequency_cm-1": 573, "symmetry": "Ag", "relative_intensity": null, "raman_active": true, "kinetic_energy": "F 82%, Zr 18%", "motion": "stretches Zr–F"}, {"frequency_cm-1": 601, "symmetry": "Ag", "relative_intensity": null, "raman_active": true, "kinetic_energy": "F 98%", "motion": "stretches Zr–F"}, {"frequency_cm-1": 616, "symmetry": "Au", "relative_intensity": 6, "raman_active": false, "kinetic_energy": "F 97%", "motion": "stretches Zr–F"}]}, "structure": {"cell": {"a": 5.563, "b": 5.894, "c": 7.83, "alpha": 111.41, "beta": 95.78, "gamma": 105.88}, "sites": [["Na", "1a", 0, 0, 0], ["Ag", "1g", 0, 0.5, 0.5], ["Zr", "2i", 0.4906, 0.2631, 0.7695], ["F", "1f", 0.5, 0, 0.5], ["F", "2i", 0.2236, 0.9351, 0.7385], ["F", "2i", 0.2744, 0.5089, 0.3413], ["F", "2i", 0.2248, 0.8069, 0.1163], ["F", "2i", 0.2029, 0.3566, 0.6615], ["F", "2i", 0.3568, 0.3395, 0.0265]], "relaxed_in": "r²SCAN", "starting_structure": "a measured one from the Crystallography Open Database"}, "ground_state": {"method": "r²SCAN", "program": "dft", "energy_above_hull_meV_per_atom": 26, "magnetic_order": "ferromagnetic", "kind_of_order_is_decided_in_this_method": false}, "notes_on_the_results": {"notes": ["The Born charges, as means over directions and each element's atoms, are 1.19 for Na, 2.38 for Ag, 4.85 for Zr and −1.21 for F. A line's dipole needn't follow from the mean Born charges, since their principal values run from 1.85 to 2.77 for Ag and from −2.64 to −0.52 for F.", "The remaining notes are on the crystal's structure and ground state.", "The crystal's relaxation moved far from the starting structure.", "The magnetic order is undecided, since the lowest states are too close to rank with confidence.", "Without a U, the gap in r²SCAN of a compound with moments on an open d shell can be several times too narrow."]}, "run_times": {"this_property": ["r²SCAN finite-difference Γ-point phonons with their ground state (15 atoms, 120 k-points, spin-polarised): 8.5 min on 16 vCPUs (AMD EPYC).", "r²SCAN single point with Berry-phase polarisation, 46 runs (15 atoms, 245 k-points, spin-polarised): 19 to 48 s each on 16 vCPUs (AMD EPYC), summing to 27 min.", "HSE06 single point (15 atoms, 48 k-points, spin-polarised): 41 s on 16 vCPUs (AMD EPYC).", "HSE06 DFPT permittivity and Born charges with their ground state (15 atoms, 48 k-points, further k-points of its own for the field's response, spin-polarised): 7.7 min on 32 vCPUs (AMD EPYC).", "Together these used 14 vCPU-hours."]}}